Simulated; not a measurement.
{"material": "amorphous Ge₂₃Sb₂₃Te₅₄", "family": "selector and phase-change alloys", "design": {"base": "Te", "second": "Ge", "second_percent": 23, "third": "Sb", "third_percent": 23, "fourth": null, "fourth_percent": 0}, "nominal_atomic_percent": {"Ge": 23.0, "Sb": 23.0, "Te": 54.0}, "method": "One cell of this glass, which learned potentials quenched from the melt and DFT then relaxed. One cell's values scatter about the glass's. The melts were cooled under a load, which was chosen to bring six trial glasses near their measured densities. So fast a quench leaves more disorder than a real glass has, and the composition may really crystallise or unmix. VASP then calculated the cells in r²SCAN+rVV10 at one k-point, without spin. A cell counts as relaxed if no force is over 0.15 eV/Å. A learned potential proposes how the ions follow a strain or a field, and directions in which it slides are pinned. That can leave one cell's modulus a fifth too high. The moduli are Voigt's averages, an upper bound. Neighbours are counted within 0.4 Å of the sum of their covalent radii but not across four-membered rings, and their means are over the atoms. The mean bond length averages each kind of bond's median. The formation energy is from the elements' crystals and molecules, whose runs had their own cutoff and k-meshes, with no correction. The electrons' responses are plain r²SCAN's. The spectrum is of independent electrons on a finer mesh, with the empty bands raised by HSE06's shift. Tauc's line is fitted where α is 100,000 to 400,000 per cm. The index is at 1550 nm, from that spectrum alone. The index leaves out the defects' absorption, below the Tauc gap or under 0.25 eV in r²SCAN. A nearly gapless cell's index can be a fifth from the others'.", "check_against_measurements": {"summary": "Against measurements on chalcogenide films and glasses, this method's mean error, and its root-mean-square error in a change, were: density 3% low and 4% (32 cases, and 1 with no value); Young's modulus 14% low and 20% (32 cases); index 7% high and 11% (18 cases); dielectric constant κ 4% high and 24% (8 cases, and 2 with no value); Tauc gap 22% low and 29% (27 cases). Over amorphous materials of all sorts, they were 1% high and 2% for 50 bond lengths, and 1% high and 13% for 53 coordination numbers. Between like materials the Tauc gap did no better than predicting no change. There were too few cases to judge dielectric constant κ. No formation energy or thermal conductivity was compared.", "properties": {"density": {"bar": "met", "least_change_taken_as_resolved": "10%"}, "Young's modulus": {"bar": "missed, with an error in a change of 20%, against a bar of 13% and 44% for predicting no change", "least_change_taken_as_resolved": "22%"}, "refractive index": {"bar": "missed, with an error in a change of 11%, against a bar of 3.5% and 22% for predicting no change", "least_change_taken_as_resolved": "13%"}, "mean bond length": {"bar": "missed, with an error in a change of 2.7% among films, against a bar of 2% and 22% for predicting no change", "least_change_taken_as_resolved": "4%"}, "mean coordination number": {"bar": "missed, with an error in a change of 13% (15% among films), against a bar of 10% and 69% for predicting no change", "least_change_taken_as_resolved": "17%"}}, "failed": {"Tauc gap, between like materials": "an error in a change of 29%, against a bar of 9% and 24% for predicting no change"}}, "atoms_in_the_cell": {"Ge": 24, "Sb": 24, "Te": 56}, "density_g_per_cm3": 5.694, "youngs_modulus_gpa": 23.2, "mean_coordination": 2.885, "mean_bond_length_angstrom": 2.822, "formation_energy_ev_per_atom": 0.023, "static_dielectric_constant": 40.712, "refractive_index": 4.957, "tauc_gap_ev": 0.657, "bulk_modulus_gpa": 19.172, "shear_modulus_gpa": 8.935, "electronic_dielectric_constant": 19.287, "hse06_gap_between_levels_at_gamma_ev": 0.658, "failures": [], "structure_from_the_learned_potential": {"cubic_cell_side_angstrom": 14.925, "positions_angstrom": {"Ge": [[0.509, 6.947, 13.679], [3.949, 8.042, 9.044], [5.884, 10.513, 2.97], [5.67, 11.035, 7.224], [14.838, 2.052, 13.313], [10.614, 1.326, 1.406], [13.758, 9.003, 2.022], [11.2, 0.854, 4.933], [8.126, 11.704, 14.413], [11.542, 14.043, 0.318], [10.681, 6.233, 10.127], [12.738, 14.218, 6.713], [9.573, 3.261, 12.376], [8.416, 8.298, 6.176], [13.033, 2.243, 8.319], [8.617, 11.849, 11.834], [6.31, 6.959, 2.651], [10.358, 8.761, 9.89], [6.584, 10.165, 0.599], [13.948, 6.525, 1.905], [10.346, 0.527, 10.037], [0.256, 13.096, 14.758], [6.907, 2.397, 2.9], [4.778, 8.52, 3.977]], "Sb": [[9.791, 8.518, 2.323], [1.087, 0.319, 11.036], [7.177, 0.572, 13.101], [2.112, 10.366, 0.724], [1.664, 11.317, 8.123], [10.575, 12.408, 3.387], [8.829, 12.758, 8.881], [2.153, 2.384, 7.571], [3.084, 2.176, 4.06], [5.122, 0.468, 9.638], [14.429, 4.234, 5.141], [6.86, 5.207, 10.496], [5.16, 12.973, 3.611], [4.661, 7.328, 13.134], [2.942, 4.224, 11.492], [14.509, 7.845, 9.242], [2.184, 7.653, 3.881], [3.777, 4.944, 4.465], [11.65, 8.26, 13.655], [14.147, 1.762, 2.208], [12.629, 11.426, 8.6], [4.21, 13.475, 14.083], [6.133, 4.59, 6.163], [10.565, 4.566, 6.217]], "Te": [[5.862, 13.346, 11.45], [8.594, 6.397, 3.911], [11.377, 6.426, 1.042], [10.5, 12.49, 6.597], [5.686, 7.996, 6.462], [9.038, 0.091, 3.41], [4.663, 10.61, 13.795], [12.857, 2.902, 14.896], [1.858, 12.631, 12.549], [0.766, 10.254, 3.287], [0.497, 3.029, 9.793], [8.056, 10.598, 4.394], [11.801, 2.55, 11.175], [12.049, 8.595, 7.791], [4.683, 4.469, 8.623], [14.86, 10.431, 10.381], [7.014, 13.763, 0.661], [1.728, 5.145, 6.74], [5.406, 4.558, 13.046], [2.223, 7.356, 11.407], [11.687, 3.184, 3.601], [10.049, 1.934, 7.161], [1.098, 3.912, 2.601], [1.477, 4.316, 13.903], [5.391, 4.641, 1.972], [4.648, 1.365, 1.786], [9.712, 14.247, 12.554], [11.212, 10.672, 11.516], [8.74, 5.97, 8.184], [14.807, 1.251, 6.194], [14.139, 11.935, 6.204], [12.924, 4.91, 7.735], [1.493, 8.633, 7.146], [13.165, 13.846, 13.199], [11.887, 9.686, 3.853], [13.238, 6.531, 12.095], [3.032, 7.638, 1.148], [8.719, 2.651, 14.874], [2.95, 12.956, 1.878], [3.532, 1.424, 12.113], [7.21, 7.666, 0.207], [3.561, 11.588, 5.588], [7.822, 2.217, 10.609], [9.207, 5.872, 12.401], [12.999, 14.271, 9.489], [13.831, 9.932, 14.484], [6.592, 13.74, 7.465], [6.27, 8.052, 10.913], [13.086, 13.585, 2.506], [10.48, 11.469, 0.588], [5.936, 1.841, 5.449], [4.151, 10.716, 9.533], [2.601, 14.341, 8.691], [1.258, 0.715, 0.302], [13.548, 6.837, 4.526], [8.242, 9.922, 8.694]]}}, "structure_relaxed_by_dft": {"cubic_cell_side_angstrom": 15.102, "positions_angstrom": {"Ge": [[0.563, 7.009, 13.734], [4.008, 8.148, 9.173], [6.039, 10.647, 3.006], [5.581, 11.23, 7.271], [14.313, 1.48, 13.201], [10.686, 1.398, 1.607], [13.9, 9.058, 2.162], [11.319, 0.893, 5.194], [8.329, 11.869, 14.728], [11.65, 14.246, 0.569], [10.718, 6.449, 10.221], [13.384, 14.886, 6.968], [9.956, 3.25, 12.702], [8.545, 8.513, 6.25], [13.258, 2.355, 8.485], [8.787, 12.08, 12.155], [6.461, 7.068, 2.677], [10.327, 8.984, 10.034], [6.71, 10.322, 0.628], [14.149, 6.575, 1.813], [10.909, 0.344, 10.179], [0.357, 13.267, 14.953], [7.013, 2.52, 2.691], [4.95, 8.629, 3.998]], "Sb": [[9.921, 8.62, 2.393], [1.314, 0.192, 11.223], [7.391, 0.696, 13.268], [2.022, 10.525, 0.79], [1.488, 11.345, 8.185], [10.81, 12.557, 3.662], [8.703, 13.015, 9.072], [2.432, 2.146, 7.522], [3.176, 2.086, 3.716], [5.283, 0.579, 9.82], [14.671, 3.985, 5.049], [7.006, 5.254, 10.625], [5.182, 13.057, 3.658], [4.669, 7.441, 13.217], [2.868, 4.27, 11.587], [14.45, 8.014, 9.308], [2.353, 7.743, 3.927], [3.758, 4.899, 4.373], [11.727, 8.43, 13.89], [14.339, 1.745, 1.942], [12.602, 11.734, 8.638], [4.409, 13.569, 14.374], [6.058, 4.347, 6.196], [10.624, 4.522, 6.275]], "Te": [[6.046, 13.617, 11.629], [8.699, 6.558, 4.014], [11.52, 6.525, 1.052], [10.59, 13.159, 6.975], [5.844, 8.11, 6.449], [9.217, 0.002, 3.587], [4.735, 10.763, 14.041], [12.77, 2.889, 14.937], [1.886, 12.726, 12.748], [0.755, 10.357, 3.402], [0.616, 2.823, 9.636], [8.196, 10.789, 4.477], [12.187, 2.6, 11.062], [12.011, 8.774, 7.894], [4.772, 4.583, 8.704], [14.918, 10.568, 10.455], [7.059, 13.9, 0.712], [1.816, 4.907, 6.62], [5.31, 4.657, 13.142], [2.309, 7.505, 11.506], [11.731, 3.226, 3.684], [9.894, 2.009, 7.245], [0.985, 3.957, 2.423], [1.116, 4.329, 13.765], [5.544, 4.782, 1.9], [4.809, 1.54, 1.436], [9.919, 14.501, 12.83], [11.29, 10.872, 11.685], [8.778, 6.107, 8.308], [0.652, 0.776, 5.801], [14.141, 12.214, 6.293], [13.062, 4.904, 7.695], [1.393, 8.673, 7.269], [13.278, 13.953, 13.519], [12.008, 9.629, 3.998], [13.365, 6.867, 12.196], [2.862, 7.736, 1.122], [8.648, 2.695, 0.354], [2.948, 13.143, 1.922], [3.636, 1.541, 12.293], [7.292, 7.798, 0.254], [3.494, 11.893, 5.646], [8.094, 2.304, 10.861], [9.345, 5.891, 12.526], [13.498, 14.276, 9.84], [13.865, 10.118, 14.837], [6.558, 13.973, 7.567], [6.316, 8.164, 11.008], [13.303, 13.697, 2.656], [10.639, 11.65, 0.878], [5.503, 1.659, 5.56], [4.097, 10.847, 9.572], [2.866, 14.39, 8.99], [1.22, 0.76, 0.078], [13.916, 6.662, 4.492], [8.229, 10.173, 8.802]]}}, "run_times": ["melt and quench on a learned NEP in LAMMPS, and an anneal on PET-MAD-S 1.6, 6 runs (96 to 104 atoms): 1,016 to 1,507 s each on 4 vCPUs (AMD EPYC).", "r²SCAN+rVV10 relaxation in VASP, 6 runs (96 to 104 atoms): 770 to 2,174 s each on 16 vCPUs (AMD EPYC, Intel Xeon).", "r²SCAN response to a field in VASP, 3 runs (96 to 104 atoms): 3,242 to 3,846 s each on 16 vCPUs (AMD EPYC, Intel Xeon).", "r²SCAN+rVV10 force constants in VASP, 3 runs (96 to 104 atoms): 461 to 1,233 s each on 16 vCPUs (AMD EPYC).", "r²SCAN+rVV10 elastic constants in VASP, 6 runs (96 to 104 atoms): 755 to 1,871 s each on 16 vCPUs (AMD EPYC, Intel Xeon).", "HSE06 levels in VASP, 4 runs (96 to 104 atoms): 124 to 235 s each on 16 vCPUs (AMD EPYC, Intel Xeon).", "r²SCAN optical spectrum in VASP, 4 runs (96 to 104 atoms): 551 to 1,123 s each on 16 vCPUs (AMD EPYC).", "r²SCAN response to a field in VASP, with no result: 47 s on 16 vCPUs (Intel Xeon)."]}